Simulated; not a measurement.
{"formula": "KCdSb", "space_group": "P4/nmm", "property": "point defect", "of": {"defect": "C on Sb's site"}, "method": {"name": "HSE06 supercell at one k-point, with the atoms held where r²SCAN+rVV10 left them after a search in PBEsol, and corrected for its size", "program": "VASP 6.6.1, with our DFT code for the band gap and the permittivities, and pydefect 0.10.1 for the correction", "known_error": "Only two deep acceptors' levels were checked, which were 0.06 and 0.13 eV deeper than measured; those tests had no host whose gap r²SCAN closes."}, "notes": ["Charges from +1 to −1 were calculated, in a supercell of 48 atoms whose images lie 12.6 Å apart. There, at one mean-value k-point, away from Γ, VASP relaxed nine defect structures with PBEsol, and then, with r²SCAN+rVV10, the best at each charge that the defect held. A relaxation stops, often at its first step in the second functional, once it is predicted to gain under 4 meV more in the first or 8 meV in the second, and that gain is counted. One that runs out of steps may have up to 50 meV left. The size correction (after Kumagai and Oba) uses a static permittivity of 9.7 to 19.0 by axis, from our DFT code's perturbation theory with r²SCAN. That functional gives this crystal a direct gap of only 0.08 eV, so the permittivity is a rough one, from a coarse k-mesh that avoids the points of high symmetry.", "The remaining notes are on the crystal's structure and ground state.", "A real form can lie above another if it is made at high pressure or temperature. DFT can also misrank two forms, as r²SCAN puts rutile above anatase, and hcp Co above bcc."], "caution": "Some of these results are doubtful; see the notes after them.", "structure": {"origin_choice": 2, "cell": {"a": 4.786, "c": 8.218}, "sites": [["K", "2c", 0.25, 0.25, 0.3431], ["Cd", "2a", 0.75, 0.25, 0], ["Sb", "2c", 0.25, 0.25, 0.7877]], "relaxed_in": "r²SCAN+rVV10", "starting_structure": "a calculated one from the Materials Project"}, "values": {"host_band_gap_eV": 0.37, "stable_charges": [0], "further_charges_may_be_stable": true, "transition_levels": []}, "ground_state": {"method": "r²SCAN+rVV10", "program": "our DFT code", "energy_above_hull_meV_per_atom": 6, "magnetic_order": "none"}, "notes_on_the_results": {"notes": ["VASP then ran HSE06 on three of the defect's structures and on the perfect cell, with the atoms held. Those are the states that were stable in r²SCAN or might become so, and the hybrid hasn't tested any other charge. The valence-band top is the perfect cell's highest level, moved by r²SCAN's step from its k-point to the true top, and the gap of 0.4 eV is HSE06's by our DFT code. Spin–orbit coupling is left out, and may narrow that gap by up to a few tenths of an eV.", "The defect is neutral at every Fermi level, with no level found in the gap. No positive state was found to be stable in the gap. No negative state was found to be stable in the gap (though the crossing (0/−1) lies only 0.07 eV inside the conduction band).", "Counting from the valence-band top, the study from r²SCAN+rVV10's energies, in the same gap, has (0/−1) at 0.31 eV.", "At a charge of 0, with one unpaired electron and 73% of the atoms' spin on one C, it has 4 Cd at 2.37 Å, where Sb had 4 Cd at 2.96 Å and 5 K at 3.55 to 3.65 Å (of which 5 K are now 3.76 to 4.38 Å away), and lies 0.7 Å off the site.", "By a count of its electrons this C is a single acceptor, with a closed shell at a charge of −1. That misses being stable by no more than this method can err, so it may well be stable. In our runs such a defect very seldom keeps an odd electron at every Fermi level, so another stable charge and its level may well have been missed. Only the nearest neighbours are listed, so longer bonds may be left out.", "In r²SCAN+rVV10 the crystal's bands meet or nearly do, so its step to the valence-band top is rough.", "The remaining notes are on the crystal's structure and ground state.", "The crystal lies 6 meV per atom above another structure of this formula, one built by analogy with a form of NaCdSb, in space group Pnma.", "In r²SCAN+rVV10, a gap as narrow as this crystal's is often half the real one, or less."]}, "run_times": {"this_property": ["Our DFT code, r²SCAN single point, 2 runs (6 atoms): 9 s (75 k-points) and 17 s (486 k-points) on 4 vCPUs.", "Our DFT code, r²SCAN single point with band energies, 4 runs (6 atoms, 256 k-points): from 11 s (bands at 4 k-points) to 20 s (bands at 126 k-points) on 4 vCPUs (AMD EPYC), summing to 58 s.", "Our DFT code, HSE06 single point with band energies, 6 runs (6 atoms, 72 k-points): from 50 s (bands at 3 k-points) to 77 s (bands at 6 k-points) on 16 vCPUs (AMD EPYC), summing to 6.1 min.", "Our DFT code, r²SCAN single point with band energies (6 atoms, 108 k-points, bands at 4 k-points): 6 s on 4 vCPUs (AMD EPYC).", "Our DFT code, r²SCAN DFPT permittivity and Born charges with their ground state (6 atoms, 75 k-points): 4.0 min on 4 vCPUs (AMD EPYC).", "Our DFT code, r²SCAN DFPT Γ-point phonons with their ground state (6 atoms, 75 k-points): 8.1 min on 4 vCPUs (AMD EPYC).", "pydefect, finite-size charge corrections, 15 runs: 2 s each on 4 vCPUs, summing to 30 s.", "Its runs, timed or not, include those on the perfect crystal, and the semilocal search for the defect's structures."]}}